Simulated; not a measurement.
{"formula": "Fe3O4F2", "space_group": "C2/m", "property": "band gap and magnetic moments under pressure", "method": {"name": "r²SCAN+U (U = 2.5 eV on Fe), from cells of slightly less and more volume with the shape and atoms relaxed, at 0 K", "program": "dft", "known_error": "In our tests of r²SCAN on nine mostly stiff crystals without moments, the gap's dE/d ln V was on average 1.0 eV from the measured one and its dE/dP 7 meV per GPa, though a soft crystal's error per GPa can be many times that, and those tests say nothing of a magnet's slopes."}, "notes": ["The remaining notes are on the crystal's structure and ground state.", "In our tests on oxides, the gap in r²SCAN with a U missed measured ones by 0.5 eV on average, and was about as often too wide as too narrow.", "r²SCAN+U can choose the wrong magnetic order, or give one to a crystal that really has none."], "caution": "Some of these results are doubtful; see the notes after them.", "structure": {"cell": {"a": 9.168, "b": 6.27, "c": 7.379, "beta": 115.63}, "sites": [["Fe", "2a", 0, 0, 0], ["Fe", "2c", 0, 0, 0.5], ["Fe", "4i", 0.3179, 0, 0.3403], ["Fe", "4i", 0.3336, 0, 0.8297], ["O", "4g", 0, 0.2954, 0], ["O", "4i", 0.0952, 0, 0.2782], ["O", "8j", 0.1627, 0.1946, 0.6551], ["F", "4i", 0.2397, 0, 0.0355], ["F", "4i", 0.4421, 0, 0.6383]], "relaxed_in": "r²SCAN+U (U = 2.5 eV on Fe)", "starting_structure": "a calculated one from the Materials Project"}, "values": {"gap_slope_with_pressure_meV_per_GPa": -5.4, "gap_slope_with_log_volume_eV": 0.81, "least_direct_gap_slope_with_log_volume_eV": 0.29, "log_moment_slope_with_log_volume": 0.22, "hydrostatic_bulk_modulus_GPa": 152}, "ground_state": {"method": "r²SCAN+U", "program": "dft", "energy_above_hull_meV_per_atom": 97, "band_gap_eV": 0.32, "magnetic_order": "ferrimagnetic"}, "notes_on_the_results": {"notes": ["With 1% less and more volume (steps of 0.01 in ln V), and the shape and atoms relaxed, in the same magnetic order, the pressure changes by +1.56 and −1.47 GPa, which is a bulk modulus of 152 GPa. Each 1% of volume changes a by 0.40%, b by 0.27% and c by 0.47%, and the angles too.", "The r²SCAN+U gap changes by −8 meV when squeezed and by +9 meV when stretched, so dE/d ln V is 0.81 eV and dE/dP is −5.4 meV per GPa.", "The least direct gap changes by −3 meV when squeezed and by +3 meV when stretched, so its dE/d ln V is 0.29 eV and its dE/dP is −1.9 meV per GPa.", "The integral of the spin density's size, which is 1.45 μB per atom, changes by −0.22% when squeezed and by +0.22% when stretched, so d ln m/d ln V is 0.22.", "A slope of under 1 eV in the volume is within the method's error, so even its sign is unsure.", "The remaining notes are on the crystal's structure and ground state.", "Another structure of this formula, one from the Materials Project in space group Pnnm, lies 20 meV per atom below the crystal."]}, "run_times": {"this_property": ["r²SCAN+U relaxation in a fixed cell, 7 runs (18 atoms, 192 k-points, spin-polarised): from 17 s (5 steps) to 51 s (4 steps) on 16 vCPUs, summing to 3.2 min.", "r²SCAN+U single point with band energies, 3 runs (18 atoms, 192 k-points, bands at 63 k-points, spin-polarised): 11 to 27 s each on 16 vCPUs, summing to 49 s.", "Together these used 65 vCPU-minutes."]}}